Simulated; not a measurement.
{"formula": "BaCoF5", "space_group": "P2_12_12_1", "property": "electric field gradients and quadrupole couplings", "method": {"name": "r²SCAN+U (U = 2.3 eV on Co)", "program": "dft", "known_error": "In our tests on 74 crystals, none a known magnet or with a U, 83 quadrupole couplings lay typically 10% from the measured ones, but small ones can be far off, and in four salts with nearly degenerate d orbitals Fe's Mössbauer splittings were mostly 1.6 to 3 times too large."}, "notes": ["The gradients are for atoms at rest. Vzz is the tensor's principal value of largest size. A coupling is the size of eQVzz/h, for the isotope's tabulated quadrupole moment Q (Stone, IAEA, INDC(NDS)-0833, 2021). A site's number counts its element's sites in the structure's order.", "The gradients are those of the magnetic state, whose order, uneven filling of the orbitals or slight distortion can give a site a gradient or an asymmetry that the structure's symmetry forbids. Where it makes a site's atoms differ, the largest is given. An NQR line leaves out the hyperfine field of that order, which would split it.", "The remaining notes are on the crystal's structure and ground state.", "In our tests on five chlorides and bromides, the gap in r²SCAN with a U was up to 1.5 eV too narrow. We have tested no fluoride, whose gap may be several eV too narrow.", "r²SCAN+U can choose the wrong magnetic order, or give one to a crystal that really has none."], "caution": "The crystal's structure or ground state is in some doubt; see the notes after the results.", "structure": {"cell": {"a": 4.99, "b": 5.618, "c": 14.033}, "sites": [["Ba", "4a", 0.2191, 0.1483, 0.1605], ["Co", "4a", 0.1854, 0.1373, 0.4156], ["F", "4a", 0.011, 0.8705, 0.0047], ["F", "4a", 0.0348, 0.8942, 0.4847], ["F", "4a", 0.1108, 0.6406, 0.1741], ["F", "4a", 0.1574, 0.0886, 0.8289], ["F", "4a", 0.1816, 0.6118, 0.8437]], "relaxed_in": "r²SCAN+U (U = 2.3 eV on Co)", "starting_structure": "a guess, made by putting other elements into another crystal's structure, and relaxing or resizing it with learned potentials"}, "values": {"sites": {"Ba": {"Vzz_1e21_V_per_m2": -2.08, "asymmetry": 0.76, "isotope": "137Ba", "quadrupole_coupling_size_MHz": 11.9, "highest_NQR_line_MHz": 6.49}, "Co": {"Vzz_1e21_V_per_m2": 18.1, "asymmetry": 0.02, "Vzz_axis": "towards a neighbouring F", "isotope": "59Co", "quadrupole_coupling_size_MHz": 184, "highest_NQR_line_MHz": 39.4}, "F1": {"Vzz_1e21_V_per_m2": 10.3, "asymmetry": 0.42}, "F2": {"Vzz_1e21_V_per_m2": 7.4, "asymmetry": 0.49}, "F3": {"Vzz_1e21_V_per_m2": 6.21, "asymmetry": 0.41}, "F4": {"Vzz_1e21_V_per_m2": 7.18, "asymmetry": 0.28}, "F5": {"Vzz_1e21_V_per_m2": 7.31, "asymmetry": 0.09}}}, "ground_state": {"method": "r²SCAN+U", "program": "dft", "energy_above_hull_meV_per_atom": 0, "magnetic_order": "antiferromagnetic"}, "notes_on_the_results": {"notes": ["Among the atoms of Co, Vzz lies along 4 different directions.", "By Löwdin's projections, Co's d orbitals hold 6.71 electrons, and dxy + dx²−y² − (dxz + dyz)/2 − dz² is +0.76, with z along the axis of Vzz. These counts move charge from anions to cations, so they compare only between sites with like neighbours, and to about 0.03 electron. A positive imbalance makes Vzz more positive, but uneven p orbitals, which aren't counted, often outweigh it.", "The remaining notes are on the crystal's structure and ground state.", "Learned potentials relaxed some other structures of this formula and put them higher, and DFT didn't calculate them, so one may still be lower.", "The electrons with a U may settle in several states, and this is the lowest that a search found in this cell."]}, "run_times": {"this_property": ["r²SCAN+U single point with electric field gradients (28 atoms, 100 k-points, spin-polarised): 1.9 min on 16 vCPUs (AMD EPYC).", "r²SCAN+U single point (28 atoms, 100 k-points, spin-polarised): 2.4 min on 16 vCPUs (AMD EPYC).", "Together these used 70 vCPU-minutes."]}}